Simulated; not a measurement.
{"formula": "Lu2S2BrCl", "space_group": "Pmm2", "property": "band gap", "method": {"name": "HSE06, without phonons or spin–orbit coupling, but for the values that name the coupling", "program": "dft", "known_error": "In our tests on 150 semiconductors to which it gave 1 to 4 eV, HSE06 missed the measured gap by 0.3 eV on average, and was up to about 1 eV too narrow in ionic ones."}, "notes": ["In our tests on 16 gaps under 4 eV, HSE06 with the coupling was 0.2 eV narrower than measured on average, and it can be 1 eV narrower in an ionic crystal."], "caution": "The crystal's structure or ground state is in some doubt; see the notes after the results.", "structure": {"cell": {"a": 3.894, "b": 5.257, "c": 7.699}, "sites": [["Lu", "1a", 0, 0, 0], ["Lu", "1d", 0.5, 0.5, 0.2841], ["S", "1b", 0, 0.5, 0.0463], ["S", "1c", 0.5, 0, 0.2403], ["Br", "1b", 0, 0.5, 0.5349], ["Cl", "1c", 0.5, 0, 0.7761]], "relaxed_in": "r²SCAN+rVV10", "starting_structure": "a calculated one, made by putting other elements into a structure from the Materials Project or the Crystallography Open Database and relaxing it with the learned potential PET-OMat"}, "values": {"band_gap_eV": 3.83, "gap_type": "direct", "valence_top_at": "Γ", "conduction_bottom_at": "Γ", "least_direct_gap_eV": 3.83, "band_gap_with_spin_orbit_eV": 3.76}, "ground_state": {"method": "r²SCAN+rVV10", "program": "dft", "energy_above_hull_meV_per_atom": 1, "band_gap_eV": 3.14, "magnetic_order": "none"}, "notes_on_the_results": {"notes": ["The gap with spin–orbit coupling is HSE06's, less the 0.07 eV that the coupling takes from the gap in r²SCAN on this structure.", "The remaining notes are on the crystal's structure and ground state.", "The crystal's relaxation moved far from the starting structure."]}, "run_times": {"this_property": ["HSE06 single point (6 atoms, 32 k-points): 7 s on 16 vCPUs (AMD EPYC).", "r²SCAN single point, 2 runs (6 atoms): 8 s (60 k-points) and 18 s (240 k-points) on 4 vCPUs (AMD EPYC).", "r²SCAN single point with band energies, 2 runs (6 atoms, 60 k-points): 11 s (bands at 9 k-points) and 20 s (bands at 87 k-points) on 4 vCPUs (AMD EPYC).", "r²SCAN+SOC single point with band energies (6 atoms, 60 k-points, with a search for the band edges over many further k-points): 11 s on 16 vCPUs (AMD EPYC).", "Together these used 8.6 vCPU-minutes.", "Of these, the runs added for a study of the band edges with spin–orbit coupling (methods run: r²SCAN, r²SCAN+SOC) used 6.7 vCPU-minutes.", "A calculation may also rest on runs that weren't added for it."]}}